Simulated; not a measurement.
{"formula": "Mg2PdAu4", "space_group": "I4/mmm", "property": "electric field gradients and quadrupole couplings", "method": {"name": "r²SCAN", "program": "our DFT code", "known_error": "These runs use's own PAW data, which differ from the ground state's."}, "notes": ["The gradients are for atoms at rest. Vzz is the tensor's principal value of largest size. A coupling is the size of eQVzz/h, for the isotope's tabulated quadrupole moment Q (Stone, IAEA, INDC(NDS)-0833, 2021).", "Spin–orbit coupling is left out, which can move the gradients at and beside Au. In our tests it moved some heavy elements' by next to nothing, and Bi's in Bi₂Se₃ by over half."], "caution": "Some of these results are doubtful; see the notes after them.", "structure": {"cell": {"a": 5.56, "c": 8.254}, "sites": [["Mg", "4c", 0, 0.5, 0], ["Pd", "2a", 0, 0, 0], ["Au", "8f", 0.25, 0.25, 0.25]], "relaxed_in": "r²SCAN", "starting_structure": "a calculated one from the Alexandria database"}, "values": {"sites": {"Mg": {"Vzz_1e21_V_per_m2": 1.81, "asymmetry": 0.41, "isotope": "25Mg", "quadrupole_coupling_size_MHz": 8.71, "highest_NQR_line_MHz": 2.53}, "Pd": {"Vzz_1e21_V_per_m2": -5.7, "asymmetry": 0.0, "isotope": "105Pd", "quadrupole_coupling_size_MHz": 91.0, "highest_NQR_line_MHz": 27.3}, "Au": {"Vzz_1e21_V_per_m2": 24.1, "asymmetry": 0.89, "Vzz_axis": "at 70° to its shortest bond (to Au)", "isotope": "197Au", "quadrupole_coupling_size_MHz": 319, "highest_NQR_line_MHz": 179}}}, "ground_state": {"method": "r²SCAN", "program": "our DFT code", "energy_above_hull_meV_per_atom": 51, "magnetic_order": "none"}, "notes_on_the_results": {"notes": ["By Löwdin's projections in our DFT code, Au's d orbitals hold 9.78 electrons, and dxy + dx²−y² − (dxz + dyz)/2 − dz² is −0.04, with z along the axis of Vzz. These counts move charge from anions to cations, so they compare only between sites with like neighbours, and to about 0.03 electron. A positive imbalance makes Vzz more positive, but uneven p orbitals, which aren't counted, often outweigh it.", "The gradient at Pd is what is left of large parts that cancel. In our repeats of gradients over 0.3 × 10²¹ V/m² that passed our other checks, our DFT code's and VASP's sizes differed by over a quarter at 3 of 36 sites of Pd.", "The gradient at Au is less sure than the known error says. Those of linear gold(I) were 11 to 38% too small, and those of square-planar gold(III) up to 1.9 mm/s off, most of all where the measured one is near zero.", "At Mg and Pd, a coarser mesh of k-points may change the gradient by up to a quarter, or by 0.04 × 10²¹ V/m² where it is small.", "Where the asymmetry is near 1, Vzz's sign and axis say little."]}, "run_times": {"this_property": ["Our DFT code, r²SCAN single point with electric field gradients (7 atoms, 15×15×15 k-mesh): 87 s on 4 vCPUs (Intel Xeon).", "Our DFT code, r²SCAN single point with electric field gradients on a coarser k-mesh as a check (7 atoms, 1,600 k-points): 44 s on 4 vCPUs (Intel Xeon).", "Our DFT code, r²SCAN single point (7 atoms, 9×9×9 k-mesh): 17 s on 4 vCPUs (AMD EPYC).", "Together these used 9.9 vCPU-minutes."]}}